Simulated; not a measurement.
{"formula": "AgIn5S8", "space_group": "F-43m", "property": "point defect", "of": {"defect": "In on S's site", "site": ["S", "16e", 0.3839, 0.3839, 0.3839]}, "method": {"name": "HSE06 supercell at one k-point, with the atoms held where r²SCAN left them after a search in PBEsol, and corrected for its size", "program": "VASP 6.6.1, with our DFT code for the band gap and the permittivities, and pydefect 0.10.1 for the correction"}, "notes": ["A shallow level's depth isn't the hybrid's own, since the model takes its mass and permittivity from the study in r²SCAN.", "The remaining notes are on the crystal's structure and ground state.", "r²SCAN puts Cu's and Ag's filled d levels too high, so such a compound's gap is typically 0.6 to 1.1 eV too narrow, and can close."], "caution": "Some of these results are doubtful; see the notes after them.", "values": {"host_band_gap_eV": 0.95, "stable_charges": [3, 2, 1, 0], "further_charges_may_be_stable": true, "transition_levels": [{"charges": "+3/+2", "above_valence_band_eV": 0.85, "below_conduction_band_eV": 0.1, "kind": "shallow donor"}, {"charges": "+2/+1", "above_valence_band_eV": 0.9, "below_conduction_band_eV": 0.05, "kind": "shallow donor"}, {"charges": "+1/0", "above_valence_band_eV": 0.94, "below_conduction_band_eV": 0.01, "kind": "shallow donor"}]}, "structure": {"cell": {"a": 10.882}, "sites": [["Ag", "4a", 0, 0, 0], ["In", "4c", 0.25, 0.25, 0.25], ["In", "16e", 0.6309, 0.6309, 0.6309], ["S", "16e", 0.3839, 0.3839, 0.3839], ["S", "16e", 0.8676, 0.8676, 0.8676]], "relaxed_in": "r²SCAN", "starting_structure": "a calculated one from the Materials Project"}, "ground_state": {"method": "r²SCAN", "program": "our DFT code", "energy_above_hull_meV_per_atom": 0, "magnetic_order": "none"}, "notes_on_the_results": {"notes": ["Charges from +3 to −3 were calculated, in a supercell of 56 atoms whose images lie 10.9 Å apart. There, at one mean-value k-point, away from Γ, VASP relaxed 26 defect structures with PBEsol, and then, with r²SCAN, the best at each charge that the defect held. A relaxation stops, often at its first step in the second functional, once it is predicted to gain under 4 meV more in the first or 8 meV in the second, and that gain is counted. One that runs out of steps may have up to 50 meV left. The size correction (after Kumagai and Oba) uses a static permittivity of 12.8, from our DFT code's perturbation theory with r²SCAN. That functional gives this crystal a direct gap of only 0.51 eV, so the permittivity is a rough one, from a coarse k-mesh that avoids the points of high symmetry. Of two sites it is on the one that is lowest at a charge of −3, by 0.61 eV in PBEsol. Its other charges were started only there, and on another site its levels may differ.", "VASP then ran HSE06 on two of the defect's structures and on the perfect cell, with the atoms held. Those are the states that were stable in r²SCAN or might become so, and the hybrid hasn't tested any other charge. The valence-band top is the perfect cell's highest level, moved by r²SCAN's step from its k-point to the true top, and the gap of 0.9 eV is HSE06's by our DFT code.", "As the Fermi level rises through the gap, the defect's charge seems to go from +3 to +2, then +1, then 0. (+3/+2) is shallow: no deeper state of its electron was found, and a hydrogen-like model with a calculated band mass of 0.14 free-electron masses binds it by roughly 0.1 eV. (+2/+1) is shallow: no deeper state of its electron was found, and a hydrogen-like model with a calculated band mass of 0.14 free-electron masses binds it by roughly 0.046 eV. (+1/0) is shallow: no deeper state of its electron was found, and a hydrogen-like model with a calculated band mass of 0.14 free-electron masses binds it by roughly 0.011 eV. No negative state was found to be stable in the gap.", "Counting from the valence-band top, the study from r²SCAN's energies, in the same gap, has (+3/+2) shallow, about 0.1 eV from the conduction-band bottom by a hydrogen-like model; (+2/+1) shallow, about 0.046 eV from the conduction-band bottom by a hydrogen-like model; (+1/0) shallow, about 0.011 eV from the conduction-band bottom by a hydrogen-like model.", "At a charge of +3, it has 4 S at 2.97 to 3.06 Å, 1 Ag at 3.24 Å and 3 In at 3.56 to 3.63 Å, where S had 4 In at 2.52 to 2.70 Å (of which 1 In is now 4.64 Å away), and lies 1.7 Å off the site, and one In atom has moved 2.1 Å away from the defect's site.", "No charge more positive than +3 was calculated, though it may reach one, so a level may be missing. Only the nearest neighbours are listed, so longer bonds may be left out.", "The study in r²SCAN has these doubts, which the hybrid hasn't tested. A separate search, for the crystal's doping limits, found this defect lower, with a formation energy at the valence-band top of −1.96 eV at a charge of +3, though perhaps on another site. So a stable charge or a level may be missing or wrong here.", "The remaining notes are on the crystal's structure and ground state.", "Learned potentials relaxed some other structures of this formula and put them higher, and DFT didn't calculate them, so one may still be lower."], "on_the_method": {"known_error": "This sort of defect wasn't checked systematically, but donors' levels deeper than 0.1 eV were 0.3 eV from measured ones on average, and anion vacancies' 0.5 eV."}}, "run_times": {"this_property": ["Our DFT code, r²SCAN single point (14 atoms, 3×3×3 k-mesh): 5 s on 4 vCPUs (AMD EPYC 9R45).", "Our DFT code, HSE06 single point with band energies (14 atoms, 4×4×4 k-mesh, bands at 1 k-point): 77 s on 16 vCPUs (Intel Xeon).", "Our DFT code, HSE06 single point (14 atoms, 4×4×4 k-mesh): 43 s on 16 vCPUs (Intel Xeon).", "Our DFT code, r²SCAN single point with band energies (14 atoms, 4×4×4 k-mesh, bands at 4 k-points): 20 s on 4 vCPUs (Intel Xeon).", "Our DFT code, r²SCAN DFPT permittivity and Born charges with their ground state (14 atoms, 3×3×3 k-mesh): 5.4 min on 4 vCPUs (Intel Xeon).", "Our DFT code, r²SCAN DFPT Γ-point phonons with their ground state (14 atoms, 3×3×3 k-mesh): 10 min on 16 vCPUs (Intel Xeon).", "pydefect, finite-size charge corrections, 32 runs: 2 to 3 s each on 4 vCPUs (Intel Xeon), summing to 68 s.", "Its runs, timed or not, include those on the perfect crystal, and the semilocal search for the defect's structures."]}}